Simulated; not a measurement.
{"material": "Mg(0001) on Mg-ended KMgF₃(001) (cubic perovskite structure)", "family": "metal films on oxides and halides", "design": {"metal": "Mg(0001)", "substrate": "KMgF3(001):Mg"}, "interface": "Mg(0001) on Mg-ended KMgF₃(001) (cubic perovskite structure)", "metal_structure": "hcp", "model": "A clean film on a clean face, at 0 K. It is strained to a common cell with at least six of its atoms to a layer, and never to a smaller one or a multiple of that, even where the two lattices match, so it usually meets the face at many different sites. The work of adhesion is the work to part them, or twice the metal's surface energy if that is less. The contact angle follows from it by the Young–Dupré equation.", "method": "r²SCAN+rVV10 with PAW at 450 eV, in the DFT code. The learned potential PET-MAD searched for the face's reconstruction and the film's placing, and DFT relaxed the lowest that it found, with the ceramic's lower half held and the film's outer layers rigid. There is no dipole correction. Each material's crystal and surface energy, and an insulator's band edges, were calculated once beforehand, and aren't among this design's timed runs.", "check_against_measurements": {"summary": "The work of adhesion was compared with published wetting, mostly read at second hand (Harding 1970, Ogino 1973, Li 1992, Gladkikh 2015, and others). Nearly all is of liquid drops, whose works were divided by 0.78, the median ratio of the liquids' measured tensions to the calculated surface energies. On 46 pairs, changes were 0.73 J/m² off, against 0.84 for predicting none, but changes of substrate alone were no better than predicting none, and Fe, Co and Ni on silica came out about 1 J/m² too low. So the least change is supported only for a change of metal. A single contact angle, fitted to all pairs, does better, at 0.60. Pairs that reacted in the laboratory were left out, though some are allowed here, such as Ti on MgO. The angle was not scored, and the height and the barrier are unchecked. Three pairs that were found later, on Y₂O₃ and BaTiO₃, were missed by 0.4 to 0.6 J/m², and leave those figures nearly as they are. Only 16 of the listed crystals were compared, so the rest are unchecked, as are films of Sb, Bi and compounds.", "properties": {"work of adhesion": {"bar": "missed, with an error in a change of 0.73 J/m² where at most 0.45 was allowed, and 73% of signs right where 80% were needed", "least_change_taken_as_resolved": "0.8 J/m²"}}, "failed": {"a work of adhesion's change between two substrates": "an error in a change of 0.68 J/m², against a bar of 0.45 and 0.60 for predicting no change"}}, "warnings": ["This face's ending names its highest atoms, or an ionic crystal's highest cation, which needn't make up its whole outer plane."], "work_of_adhesion_J_per_m2": 0.36, "work_to_part_J_per_m2": 0.36, "work_to_part_before_sides_relax_J_per_m2": 0.57, "work_to_part_by_PET_MAD_J_per_m2": 0.25, "given_back_as_sides_relax_J_per_m2": {"film": 0.06, "ceramic": 0.15}, "contact_angle_degrees": 117, "metal_surface_energy_J_per_m2": 0.66, "ceramic_surface_energy_mean_of_both_faces_J_per_m2": 0.71, "first_layer_above_highest_ceramic_atom_angstrom": 2.42, "first_layer_to_nearest_ceramic_atom": {"Mg–K": {"least_angstrom": 4.81, "mean_angstrom": 5.06, "film_atoms": 9, "film_atoms_near_the_least": 4, "near_means_within_angstrom": 0.35}, "Mg–F": {"least_angstrom": 2.17, "mean_angstrom": 2.81, "film_atoms": 9, "film_atoms_near_the_least": 4, "near_means_within_angstrom": 0.35}, "Mg–Mg": {"least_angstrom": 3.19, "mean_angstrom": 3.27, "film_atoms": 9, "film_atoms_near_the_least": 9, "near_means_within_angstrom": 0.35}}, "in_the_top_angstrom_of_a_cell_of_the_bare_face": "2 F and 1 Mg", "area_angstrom2": 78.5, "film_principal_strains": [0.0161, -0.0223], "angle_as_laid_between_film_shortest_in_plane_bond_and_face_shortest_repeat_degrees": 15.9, "k_mesh": [5, 2, 1], "electron_barrier_with_HSE06_edges_eV": 3.21, "ceramic_HSE06_gap_on_its_mesh_eV": 9.72, "barrier_range_over_the_middle_atoms_eV": 0.28, "barrier_definition": "The bulk's HSE06 conduction edge, lined up on the electrostatic potential at the slab's middle atoms, less the slab's r²SCAN+rVV10 Fermi level. The range is the span of those atoms' line-ups. That span is between single sites of a thin, relaxed slab, and isn't the mean's error. In 173 test designs the innermost atoms alone moved the mean by at most about 0.25 eV.", "bulk_HSE06_and_r2SCAN_edges_seconds_on_16_CPUs": 21, "crystals": ["KMgF₃ is indexed in Pm-3m, with a = 3.962 Å, as DFT relaxed it. It started from the Crystallography Open Database's entry 9006966, which PET-MAD relaxed first."], "structure_relaxed_by_PET_MAD": {"cell_angstrom": [[3.962, 3.962, 0.0], [-11.886, 7.924, 0.0], [0.0, 0.0, 31.572]], "elements": ["K", "K", "K", "K", "K", "F", "F", "F", "F", "F", "Mg", "Mg", "Mg", "Mg", "Mg", "F", "F", "F", "F", "F", "F", "F", "F", "F", "F", "K", "K", "K", "K", "K", "F", "F", "F", "F", "F", "Mg", "Mg", "Mg", "Mg", "Mg", "F", "F", "F", "F", "F", "F", "F", "F", "F", "F", "K", "K", "K", "K", "K", "F", "F", "F", "F", "F", "Mg", "Mg", "Mg", "Mg", "Mg", "F", "F", "F", "F", "F", "F", "F", "F", "F", "F", "Mg", "Mg", "Mg", "Mg", "Mg", "Mg", "Mg", "Mg", "Mg", "Mg", "Mg", "Mg", "Mg", "Mg", "Mg", "Mg", "Mg", "Mg", "Mg", "Mg", "Mg", "Mg", "Mg", "Mg", "Mg", "Mg", "Mg", "Mg", "Mg", "Mg", "Mg", "Mg", "Mg", "Mg", "Mg", "Mg"], "positions_angstrom": [[-7.924, 7.924, 5.567], [-3.962, 3.962, 5.567], [-3.962, 7.924, 5.567], [-11.886, 7.924, 5.567], [0.0, 3.962, 5.567], [-5.943, 9.905, 5.5], [-1.981, 5.943, 5.5], [-5.943, 5.943, 5.5], [1.981, 1.981, 5.5], [-1.981, 1.981, 5.5], [-5.943, 9.906, 7.466], [-1.981, 5.943, 7.466], [-5.943, 5.943, 7.466], [1.981, 1.981, 7.466], [-1.981, 1.981, 7.466], [-7.924, 9.905, 7.494], [-3.962, 5.943, 7.494], [-7.924, 5.943, 7.494], [0.0, 1.981, 7.494], [0.0, 5.943, 7.494], [-5.943, 7.924, 7.494], [-1.981, 3.962, 7.494], [-5.943, 3.962, 7.494], [-9.905, 7.924, 7.494], [1.981, 3.962, 7.494], [-7.924, 7.924, 9.465], [-3.962, 3.962, 9.465], [-3.962, 7.924, 9.465], [0.0, 0.0, 9.465], [0.0, 3.962, 9.465], [-5.943, 9.905, 9.465], [-1.981, 5.943, 9.465], [-5.943, 5.943, 9.465], [1.981, 1.981, 9.465], [-1.981, 1.981, 9.465], [-5.953, 9.898, 11.438], [-1.972, 5.946, 11.425], [-5.942, 5.954, 11.425], [1.992, 1.992, 11.445], [-1.99, 1.973, 11.438], [-7.924, 9.906, 11.471], [-3.952, 5.938, 11.494], [-7.938, 5.953, 11.51], [0.003, 1.976, 11.552], [0.002, 5.944, 11.451], [-5.944, 7.928, 11.453], [-1.973, 3.949, 11.509], [-5.95, 3.973, 11.496], [-9.912, 7.927, 11.551], [1.981, 3.963, 11.473], [-7.939, 7.911, 13.412], [-3.958, 3.973, 13.405], [-3.952, 7.93, 13.405], [0.02, 0.02, 13.432], [-0.012, 3.946, 13.411], [-6.032, 9.787, 13.512], [-1.893, 5.95, 13.438], [-5.933, 6.033, 13.439], [2.1, 2.097, 13.515], [-2.102, 1.895, 13.51], [-5.884, 9.939, 15.455], [-2.03, 5.954, 15.373], [-5.934, 5.896, 15.374], [1.96, 1.967, 15.463], [-1.952, 2.04, 15.453], [-7.888, 9.883, 15.848], [-3.969, 5.893, 15.386], [-7.901, 5.991, 15.365], [0.004, 1.979, 15.33], [-0.043, 6.062, 15.856], [-5.831, 7.886, 15.856], [-1.938, 3.985, 15.367], [-5.997, 3.957, 15.38], [-9.91, 7.933, 15.335], [1.95, 4.0, 15.835], [1.908, 4.076, 18.051], [4.984, 4.994, 18.444], [-0.217, 6.334, 17.965], [2.793, 7.234, 18.414], [-2.453, 8.485, 18.385], [0.55, 9.44, 18.382], [-4.664, 10.726, 18.416], [-5.561, 7.717, 17.965], [-7.821, 9.839, 18.038], [1.498, 5.888, 20.857], [4.583, 6.802, 20.928], [-0.662, 8.096, 20.904], [-1.569, 5.073, 20.897], [-2.861, 10.324, 20.899], [-3.797, 7.268, 20.903], [-5.092, 12.515, 20.928], [-6.006, 9.428, 20.856], [3.68, 3.684, 20.846], [1.909, 4.118, 23.51], [4.991, 4.999, 23.51], [-0.292, 6.319, 23.51], [2.79, 7.2, 23.51], [-2.493, 8.521, 23.51], [0.588, 9.401, 23.51], [-4.694, 10.722, 23.51], [-5.575, 7.64, 23.51], [-7.776, 9.841, 23.51], [1.469, 5.879, 26.072], [4.55, 6.76, 26.072], [-0.732, 8.08, 26.072], [-1.613, 4.999, 26.072], [-2.934, 10.282, 26.072], [-3.814, 7.2, 26.072], [-5.135, 12.483, 26.072], [-6.015, 9.401, 26.072], [3.67, 3.678, 26.072]]}, "structure_relaxed_by_DFT": {"cell_angstrom": [[3.962, 3.962, 0.0], [-11.886, 7.924, 0.0], [0.0, 0.0, 31.572]], "elements": ["K", "K", "K", "K", "K", "F", "F", "F", "F", "F", "Mg", "Mg", "Mg", "Mg", "Mg", "F", "F", "F", "F", "F", "F", "F", "F", "F", "F", "K", "K", "K", "K", "K", "F", "F", "F", "F", "F", "Mg", "Mg", "Mg", "Mg", "Mg", "F", "F", "F", "F", "F", "F", "F", "F", "F", "F", "K", "K", "K", "K", "K", "F", "F", "F", "F", "F", "Mg", "Mg", "Mg", "Mg", "Mg", "F", "F", "F", "F", "F", "F", "F", "F", "F", "F", "Mg", "Mg", "Mg", "Mg", "Mg", "Mg", "Mg", "Mg", "Mg", "Mg", "Mg", "Mg", "Mg", "Mg", "Mg", "Mg", "Mg", "Mg", "Mg", "Mg", "Mg", "Mg", "Mg", "Mg", "Mg", "Mg", "Mg", "Mg", "Mg", "Mg", "Mg", "Mg", "Mg", "Mg", "Mg", "Mg"], "positions_angstrom": [[-7.924, 7.924, 5.567], [-3.962, 3.962, 5.567], [-3.962, 7.924, 5.567], [-11.886, 7.924, 5.567], [0.0, 3.962, 5.567], [-5.943, 9.905, 5.5], [-1.981, 5.943, 5.5], [-5.943, 5.943, 5.5], [1.981, 1.981, 5.5], [-1.981, 1.981, 5.5], [-5.943, 9.906, 7.466], [-1.981, 5.943, 7.466], [-5.943, 5.943, 7.466], [1.981, 1.981, 7.466], [-1.981, 1.981, 7.466], [-7.924, 9.905, 7.494], [-3.962, 5.943, 7.494], [-7.924, 5.943, 7.494], [0.0, 1.981, 7.494], [0.0, 5.943, 7.494], [-5.943, 7.924, 7.494], [-1.981, 3.962, 7.494], [-5.943, 3.962, 7.494], [-9.905, 7.924, 7.494], [1.981, 3.962, 7.494], [-7.924, 7.924, 9.465], [-3.962, 3.962, 9.465], [-3.962, 7.924, 9.465], [0.0, 0.0, 9.465], [0.0, 3.962, 9.465], [-5.943, 9.905, 9.465], [-1.981, 5.943, 9.465], [-5.943, 5.943, 9.465], [1.981, 1.981, 9.465], [-1.981, 1.981, 9.465], [-5.953, 9.895, 11.448], [-1.97, 5.945, 11.431], [-5.942, 5.954, 11.431], [1.991, 1.992, 11.455], [-1.992, 1.971, 11.448], [-7.925, 9.906, 11.435], [-3.951, 5.938, 11.46], [-7.938, 5.954, 11.478], [0.002, 1.975, 11.523], [0.003, 5.945, 11.413], [-5.941, 7.928, 11.413], [-1.97, 3.949, 11.478], [-5.949, 3.974, 11.46], [-9.912, 7.926, 11.523], [1.981, 3.962, 11.436], [-7.938, 7.914, 13.423], [-3.961, 3.973, 13.415], [-3.951, 7.926, 13.415], [0.012, 0.014, 13.443], [-0.011, 3.948, 13.423], [-6.042, 9.778, 13.47], [-1.876, 5.951, 13.404], [-5.935, 6.049, 13.404], [2.103, 2.102, 13.475], [-2.11, 1.884, 13.47], [-5.884, 9.932, 15.423], [-2.03, 5.951, 15.351], [-5.936, 5.895, 15.351], [1.956, 1.958, 15.433], [-1.956, 2.04, 15.423], [-7.893, 9.882, 15.771], [-3.973, 5.909, 15.282], [-7.903, 5.982, 15.266], [0.001, 1.981, 15.239], [-0.035, 6.052, 15.797], [-5.837, 7.891, 15.794], [-1.944, 3.984, 15.267], [-5.978, 3.952, 15.28], [-9.906, 7.926, 15.24], [1.956, 3.994, 15.764], [1.92, 4.076, 18.014], [4.993, 4.997, 18.434], [-0.214, 6.331, 17.946], [2.796, 7.225, 18.407], [-2.452, 8.491, 18.374], [0.563, 9.439, 18.375], [-4.665, 10.723, 18.408], [-5.559, 7.713, 17.943], [-7.814, 9.847, 18.012], [1.495, 5.878, 20.839], [4.588, 6.806, 20.911], [-0.659, 8.079, 20.876], [-1.561, 5.066, 20.887], [-2.858, 10.324, 20.886], [-3.803, 7.265, 20.881], [-5.08, 12.511, 20.909], [-6.006, 9.42, 20.839], [3.683, 3.683, 20.825], [1.903, 4.118, 23.502], [4.985, 4.998, 23.502], [-0.298, 6.319, 23.502], [2.784, 7.2, 23.502], [-2.499, 8.52, 23.502], [0.582, 9.401, 23.502], [-4.7, 10.722, 23.502], [-5.581, 7.64, 23.502], [-7.782, 9.841, 23.502], [1.463, 5.879, 26.065], [4.545, 6.759, 26.065], [-0.738, 8.08, 26.065], [-1.619, 4.998, 26.065], [-2.939, 10.281, 26.065], [-3.82, 7.2, 26.065], [-5.14, 12.482, 26.065], [-6.021, 9.401, 26.065], [3.664, 3.678, 26.065]]}, "notes_on_the_results": {"warnings": ["The ceramic's top, from which the height is taken, is at its highest F, and 0.33 Å above the bare face's. Of the atoms in its outer 1 Å, 4 of 10 F have risen by 0.29 to 0.33 Å and 6 of 10 F have sunk by 0.19 to 0.23 Å. The rest have kept their heights within 0.1 Å."]}, "run_times": ["search of a film's placings with PET-MAD (111 atoms): 88 s on 16 vCPUs (Intel Xeon).", "r²SCAN+rVV10 relaxation of a slab, 5 runs (36 to 111 atoms): 46 to 262 s each on 16 vCPUs (AMD EPYC, Intel Xeon).", "r²SCAN+rVV10 levels of a slab (111 atoms): 63 s on 16 vCPUs (AMD EPYC)."]}